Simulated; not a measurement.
{"formula": "Mg2Pt3Ga2", "space_group": "R-3m", "property": "optical response and colour of a metal", "method": {"name": "r²SCAN", "program": "dft", "known_error": "In our tests on 21 metals, its reflectance near 633 nm missed the measured one by 4 percentage points in the median, but by 19 to 28 in copper, TiN and AuAl₂, and in an earlier test by 38 in VN."}, "notes": ["The spectrum is that of independent particles, without local fields or spin–orbit coupling. The free electrons' damping isn't calculated, but taken as 0.1 eV. The transitions between bands are smeared by 0.1 eV, and their lifetimes, which would smooth peaks and dips, are left out.", "A reflectance is a flat surface's at normal incidence, and the colour is that of its mirror reflection in daylight. They and ε are means over polarisations. The film is free-standing and has that mean ε, and the sunlight is AM1.5G. The sphere is far smaller than the wavelength, and a value for a range is a mean over photon energy.", "The lowest plasmon is taken as the first energy at which ε₁ rises through zero with an ε₂ under 2, or under 5 if that zero is sharp. The strongest peak of energy loss can lie far higher. Over 8 eV ε₁ often grazes zero, so the plasmon can be many eV wide, and another zero could have counted. Its energy hasn't been tested against measurement."], "structure": {"cell": {"a": 4.323, "c": 21.264}, "sites": [["Mg", "6c", 0, 0, 0.1301], ["Pt", "3a", 0, 0, 0], ["Pt", "6c", 0, 0, 0.2597], ["Ga", "6c", 0, 0, 0.387]], "relaxed_in": "r²SCAN", "starting_structure": "a calculated one from the Alexandria database"}, "values": {"unscreened_plasma_energy_of_free_electrons_eV": 5.49, "least_unscreened_plasma_energy_over_polarisations_eV": 1.84, "polarisation_of_plasmon_and_onset": "across c", "lowest_plasmon_eV": 16.69, "interband_onset_eV": null, "reflectance_percent": {"450 nm": 51, "550 nm": 61, "633 nm": 63, "650 nm": 62}, "permittivity_at_633_nm": {"ε1": -4.2, "ε2": 22}, "interband_ε2": {"0.5 eV": 26, "0.75 eV": 20, "1 eV": 15, "1.25 eV": 16, "1.5 eV": 34, "2 eV": 22, "3 eV": 8.8, "5 eV": 6.2}, "plasmonic_quality_−ε1/ε2_at_633_nm": 0.19, "colour_CIELAB": {"L*": 82, "a*": -1, "b*": 9, "C*": 9}, "sunlight_absorbed_by_an_opaque_piece_percent": 39, "daylight_through_a_10_nm_film_percent": 26, "width_of_hyperbolic_range_eV": 0.14, "absorption_of_a_small_sphere_in_water_um2_per_um3": {"400 to 700 nm": 21, "700 to 1350 nm": 4.2}, "mean_interband_ε2_from_800_to_2500_nm": 21}, "ground_state": {"method": "r²SCAN", "program": "dft", "energy_above_hull_meV_per_atom": 7, "magnetic_order": "none"}, "notes_on_the_results": {"notes": ["The free electrons' plasma energy is 5.49 eV (6.6 across c and 1.8 along c). The plasmon is given for light polarised across c, where the crystal conducts best. That polarisation's ε₁ first rises through zero at 3.21 eV, but with an ε₂ of 7.8 that is too damped to count as a plasmon. The lowest zero that is sharp, or has little loss, is the plasmon at 16.69 eV.", "Up to 8 eV, the mean ε₂ of the transitions between bands has a local peak of 34 at 1.5 eV. For light polarised across c, the ε₂ of the transitions between bands is already over 1 at 0.3 eV, the lowest energy that is looked at, so no onset is given. A clear window, in which it stays under 1 just above the plasmon, is looked for only where the plasmon lies under 5 eV.", "At 633 nm, by axis, ε is −11 + 18i across c and 8.7 + 32i along c. Depending on the polarisation, it reflects 66% across c and 58% along c, a contrast of 8 points.", "The absorption of a small sphere of it in water has no strong, clear peak between 0.5 and 5 eV, but rises to 77 μm² per μm³ by 5 eV. The sphere's plasmon needs ε₁ near −3.5 and a small ε₂.", "From 0.43 eV to 0.57 eV the crystal is hyperbolic: ε₁ is negative for one polarisation and positive for another, and in both larger in size than ε₂. The loss matters least at 0.49 eV, where ε is −150 + 67i across c and 22 + 20i along c. Its lower end is set by the positive ε₁, and just beyond it ε is 18 + 19i along c. Its upper end is set by the positive ε₁, and just beyond it ε is 23 + 23i along c."]}, "run_times": {"this_property": ["r²SCAN single point with independent-particle optics (7 atoms, 500 k-points, 101 bands, k·p interpolation between the k-points): 42 s on 4 vCPUs (AMD EPYC)."]}}